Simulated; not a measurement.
{"formula": "Sc6Pt5Ag", "space_group": "Immm", "property": "plasma frequency and Fermi velocity", "method": {"name": "r²SCAN", "program": "The DFT code and BoltzTraP2 26.3.1", "known_error": "In our tests on 28 metals, its plasma frequencies missed the measured ones by 13% in the median and were mostly too high, most of all in the magnets Fe and FeSn, at 1.7 and 2.6 times the measured."}, "notes": ["BoltzTraP2 interpolated the bands from 2800 irreducible k-points. The sums over the Fermi surface are at 300 K, without spin–orbit coupling. The plasma frequency is Drude's, unscreened. All electrons are taken to have one mean free path λ, which isn't calculated. Correlations that make electrons heavier are left out."], "structure": {"cell": {"a": 4.655, "b": 6.641, "c": 13.976}, "sites": [["Sc", "4g", 0, 0.2413, 0], ["Sc", "8l", 0, 0.2546, 0.3307], ["Pt", "2b", 0, 0.5, 0.5], ["Pt", "4i", 0, 0, 0.1717], ["Pt", "4j", 0.5, 0, 0.3406], ["Ag", "2c", 0.5, 0.5, 0]], "relaxed_in": "r²SCAN", "starting_structure": "a calculated one from the Alexandria database"}, "values": {"plasma_frequency_eV": 5.36, "rms_fermi_velocity_1e5_m_per_s": 5.63, "resistivity_times_mean_free_path_1e-16_ohm_m2": 10.2, "lowest_plasma_frequency_eV": 4.86, "highest_plasma_frequency_eV": 5.62, "resistivity_times_mean_free_path_along_best_axis_1e-16_ohm_m2": 9.19, "resistivity_times_mean_free_path_along_worst_axis_1e-16_ohm_m2": 12.4}, "ground_state": {"method": "r²SCAN", "program": "dft", "energy_above_hull_meV_per_atom": 9, "magnetic_order": "none"}, "notes_on_the_results": {"notes": ["The plasma frequency is 5.62 eV along b, 5.55 along a and 4.86 along c, with a root mean square of 5.36. On their own k-mesh, these sums have 0.62 states per eV and atom at the Fermi level.", "The resistivity times λ is 9.19 × 10⁻¹⁶ Ω m² along b, 9.57 along a and 12.4 along c, with a harmonic mean of 10.2."]}, "run_times": {"this_property": ["r²SCAN single point with band energies, 12 runs (12 atoms, 192 k-points): from 10 s (bands at 65 k-points) to 37 s (bands at 933 k-points) on 16 vCPUs (AMD EPYC), summing to 5.2 min.", "BoltzTraP2, band interpolation and Boltzmann transport, 5 runs (12 atoms, 9 bands): from 6 s (65 irreducible k-points) to 66 s (2,800 irreducible k-points) on 4 vCPUs (AMD EPYC), summing to 1.7 min.", "Together these used 90 vCPU-minutes."]}}